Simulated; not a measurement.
{"defect": "a vacancy of P", "passivant": "O", "place": "2.0 Å into the InP from interface 1, the upper cation-terminated (001) face of InP under Al₂O₃", "stack": "Al₂O₃ on In-terminated InP(001)", "series": ["the passivants of one P vacancy (at P89, a vacancy of P) in a stack of Al₂O₃ on In-terminated InP(001), by the passivant"], "model": "The clean cell has 262 atoms and is 11.8 × 11.8 Å in the plane. It repeats 19 Å of InP and 13 Å of amorphous Al₂O₃, with no vacuum. The cell is a periodic stack of 19 Å of InP(001), at its own r²SCAN lattice in the plane, and 13 Å of amorphous Al₂O₃, of about 3.2 g/cm³. The channel's two faces have 34 In–O and 2 In–H bonds. The film has just enough oxygen to close every shell. The learned potentials NEP89 and PET-MAD melted the film and cooled it over about 140 ps, with restraints that kept the faces' chosen bonds, the layers and a small dipole, and kept it from crystallising. It was chosen from several such quenches for a clean gap and a weak field in the channel, in r²SCAN, as Al₂O₃ on cation-terminated In₀.₅Ga₀.₅As(001), whose elements were then changed. r²SCAN made and undid 12 defects in it, to let it settle, and relaxed its atoms and its period. A real interface has many local structures, and this is only one model. The disorder of so small a cell leaves a built-in field of about 0.5 V/nm in the film, in HSE06, which shifts its levels with depth.", "method": "Plane-wave PAW DFT in our DFT code, with waves that fade out about a cutoff of 510 eV and end at 561, the one k-point (¼, ¼, ¼) and 0.01 eV of Gaussian smearing. The meta-GGA r²SCAN and the screened hybrid HSE06 each relaxed all the atoms, at a fixed lattice. The learned potential PET-MAD, which knows no charge, relaxed 78 starts of the bare defect and 98 with the passivant, and proposed their forms. Rough neutral single points, and then the relaxed states' orbitals, suggested which charges could be stable with the Fermi level between about -1.6 and 2.9 eV on HSE06's scale below. No charge past ±4 was tried, nor past ±2 in a cell that differs from the clean one only by an O atom or an added H. r²SCAN relaxed the likeliest forms, and any that were built by rule, with the charge +3, +2, +1, 0, −1, −2, −3 or −4 when bare and +1, 0 or −1 with the passivant. In each charge that the bare defect or the passivated one held, it also relaxed any new form among the lowest two that another learned potential found from those forms and 32 or more distortions. For the bare and the passivated defect that search had two rounds, whose starts and forms are counted together, repeats included. The second had more and other distortions, and handed up to twice as many forms to r²SCAN. HSE06 relaxed the lowest of them, and further starts. Each charge's lowest state was then solved again with a free spin and a search for lower electronic states. A charge counts only if it stays at the defect, and its periodic images are removed by this study's own solution of Komsa and Pasquarello's model for layered dielectrics. The single points are only of the charges that HSE06 holds. So small a cell can't show a shallow level. A layer's band edges are calculated apart, in the same functional on a k-mesh, and lined up by the potential at its inner atoms. They are the bulk material's, and lack a thin layer's confinement, though a monolayer's are those of the lone sheet. A crystal's have r²SCAN's shift from spin–orbit coupling, which nothing else has, and a glass's lie in the tails of its bands. No energy has vibrations or temperature.", "known_errors": "Against 10 measured activation energies of H₂'s reaction with dangling bonds and of the H's loss, with zero-point terms, HSE06 was 0.35 eV off on average (16% of their size). That missed our marks, but beat predicting no change between like cases. The others' mean misses were: HISS 0.36 eV (17%), r²SCAN 0.39 eV (18%). At the Si and Ge of a channel, its barriers counted from H₂ in the gas were on average 0.33 eV too low (21%), and its energies to free an H atom 0.48 eV too high (18%). Some of the measured barriers count from H₂ dissolved in the oxide, which could move that first error by 0.1 eV (6%) either way. Those are all in Si, SiGe, SiC or SiO₂, and no other material's, passivant's or step's energy was checked. r²SCAN's anharmonic X–H stretches were on average 2.6% from 12 measured ones, some of them on free surfaces. That failed our check, as it did no better between like cases than predicting no change. Against 10 measured levels of dangling bonds at Si and SiC under SiO₂, HSE06 was 0.58 eV off on average (28% of the gap). That failed our check, as it did no better between like cases than predicting no change. On Si its +1/0 levels were on average 0.31 eV too low (28%), and its 0/−1 levels 0.13 eV too high (12%). On SiC those of a C adatom over a second-layer C, which may not be the measured centre, were 2.01 eV too high (62%). Against 46 measured levels of main-group defects in bulk crystals, placed in the middle of such stacks' channels, HSE06 gave a value for 43, and was 0.13 eV off on average (7% of the gap). That missed our marks, but beat predicting no change between like cases. Against 24 measured levels of transition metals placed likewise, HSE06 was 0.18 eV off on average (13% of the gap). That passed our check. Against 9 measured levels in insulators, which are less surely assigned, HSE06 gave a value for 7, and was 0.54 eV off on average (8% of the insulator's calculated gap), mostly too low. That missed our marks, but beat predicting no change between like cases. Against 36 measured valence offsets at insulators, HSE06 was 0.73 eV off on average (36% of their size), mostly too low. That missed our marks, but beat predicting no change between like cases. HSE06's isotropic hyperfine couplings were a median of 22% from 9 measured ones. That missed our marks, but beat predicting no change between like cases. This stack's HSE06 barrier for electrons from the valence edge of InP into amorphous Al₂O₃, as a mean over its interfaces, is 0.16 eV (4%) over the median of 2 laboratories' measurements, which span 0.6 eV. A 4×4 k-mesh moved r²SCAN's formation energies of seven defects by up to 0.03 eV (about 1%) in a stack on Si that is 12 Å wide, and a Si vacancy's by 0.18 eV (about 5%) in one of 11 Å. The search for forms had one round unless the method says two, and it can miss a lower one, above all in a glass. After one round, a harder search put some charge over 0.1 eV lower in r²SCAN in 18 of 70 random defects, by 0.55 eV on average (19% of those formation energies) and up to 1.3. After two, a third round did so in 8 of 50 others, by 0.47 eV on average (23% of those formation energies) and up to 1.0. A state with fewer than two unpaired electrons had our DFT code's light search for lower electronic states, and its standard one lowered none of 180 such states. In 139 defects, VASP's r²SCAN levels on the same structures differed by 0.02 eV on average (0.8% of the first layer's HSE06 gap). In 73 cases drawn at random, a wider search from another seed found a passivated form over 0.1 eV lower in r²SCAN for 21, by up to 3.44 eV (74% of its binding energy). In 69 cases, VASP's r²SCAN binding energy on the same structures differed by 0.03 eV on average (0.5%).", "notes": ["Bare: In HSE06 these atoms have left their sites in the clean stack, by up to 1.7 Å: in charge +1, 0 and −1, In99. The energies and levels of such a charge include that rearrangement.", "Bare: In charge +1 the atoms ended in different forms in HSE06 and r²SCAN, so part of their difference is one of structure.", "Bare: At a level outside the gap of InP, one of the two charges would in time give its carrier to those bands. It stays at the defect here, since this thin cell's gap is wider or its own atoms hold it.", "With the passivant: In HSE06 these atoms have left their sites in the clean stack, by up to 1.6 Å: in charge +1 and −1, In99. The energies and levels of such a charge include that rearrangement.", "With the passivant: In charge +1 the atoms ended in different forms in HSE06 and r²SCAN, so part of their difference is one of structure.", "Bare: In a separate study, in a cell of twice the area, charge 0 didn't stay at the defect or gave no result, so it may be bound only by the small cell.", "Bare: In HSE06's charge −1 the atoms that have moved or rebonded reach nearly or right across the cell, so that form may need its own periodic images. "], "conventions": "Edges, levels and orbitals count from each functional's own valence edge of InP, where that layer comes nearest to the bare defect. A built-in field makes that edge vary with depth, which moves any energy that changes the charge. A binding energy is what it takes to remove the passivant, and a reaction energy is negative where passivation gives energy off. An energy at an edge or at mid-gap has the Fermi level there in InP, and each defect in its lowest held charge. Atoms keep their numbers in the clean stack, added ones follow those, and z runs across the layers. Each near atom is at its periodic image nearest the defect, so a bond may cross the cell's edge. An IAO charge is an atom's charge in our DFT code's intrinsic atomic orbitals.", "band_edges_eV": {"HSE06": {"InP": {"valence": 0.0, "conduction": 1.32}, "amorphous Al₂O₃": {"valence": -1.73, "conduction": 3.7}}, "HISS": {"InP": {"valence": 0.0, "conduction": 1.7}, "amorphous Al₂O₃": {"valence": -2.2, "conduction": 4.31}}, "TASK": {"InP": {"valence": 0.0, "conduction": 1.78}, "amorphous Al₂O₃": {"valence": -1.27, "conduction": 4.85}}, "r²SCAN": {"InP": {"valence": 0.0, "conduction": 1.0}, "amorphous Al₂O₃": {"valence": -1.17, "conduction": 3.21}}, "G₀W₀ from HSE06, in the bulk crystal, on HSE06's scale, with no like correction to the defect's levels": {"known_error": "G₀W₀'s edges aren't shown to be better than the hybrids'. It has no vertex terms or vibrations, its gap of Si is 1.41 eV, or 26% over the 1.12 measured at room temperature, and a start from r²SCAN made seven crystals' gaps 6 to 15% narrower.", "InP": {"valence": -0.57, "conduction": 0.9}}}, "binding_energy_eV": {"against a free O atom": {"with both in charge +1": {"HSE06": 5.32, "HISS": 5.33, "r²SCAN": 5.65}, "with both in charge 0": {"HSE06": 5.2, "HISS": 5.23, "r²SCAN": 5.55}, "with both in charge −1": {"HSE06": 5.67, "HISS": 5.71, "r²SCAN": 6.03}, "at the valence edge": {"HSE06": 5.32, "HISS": 5.05, "r²SCAN": 5.65}, "at mid-gap": {"HSE06": 5.32, "HISS": 5.33, "r²SCAN": 5.65}, "at the conduction edge": {"HSE06": 5.67, "HISS": 5.71, "r²SCAN": 6.03}}}, "reaction_energy_at_mid-gap_eV": {"exchanging atoms with O₂ molecules": {"HSE06": -2.61, "HISS": -2.8, "r²SCAN": -2.82}, "from H₂O, giving off H₂": {"HSE06": 0.01, "HISS": -0.04, "r²SCAN": -0.33}}, "effect on the gap of InP": {"bare, it has a deep level in the gap; with the passivant, it has a deep level in the gap": ["HSE06", "HISS", "TASK", "r²SCAN"]}, "lowest_held_charges_as_the_Fermi_level_rises_through_that_gap": {"bare": {"HSE06": ["+1", "0", "−1"], "HISS": ["+3", "+1", "0", "−1"], "TASK": ["+1", "0", "−1"], "r²SCAN": ["+1", "0", "−1"]}, "passivated": {"HSE06": ["+1", "−1"], "HISS": ["+1", "−1"], "TASK": ["+1", "−1"], "r²SCAN": ["+1", "−1"]}}, "charge_transition_levels_eV": {"bare": {"+3/+2, which are never the lowest together in HSE06": {"HSE06": 0.58, "HISS": 0.73, "TASK": 0.13, "r²SCAN": 0.24}, "+3/+1": {"HSE06": -0.01, "HISS": 0.14, "TASK": -0.28, "r²SCAN": -0.33}, "+2/+1, which are never the lowest together in HSE06": {"HSE06": -0.6, "HISS": -0.46, "TASK": -0.68, "r²SCAN": -0.9}, "+1/0": {"HSE06": 1.2, "HISS": 1.42, "TASK": 0.94, "r²SCAN": 0.88}, "0/−1": {"HSE06": 1.26, "HISS": 1.54, "TASK": 1.15, "r²SCAN": 0.99}}, "passivated": {"+1/0, which are never the lowest together in HSE06": {"HSE06": 1.32, "HISS": 1.51, "TASK": 1.21, "r²SCAN": 0.97}, "+1/−1": {"HSE06": 1.06, "HISS": 1.28, "TASK": 0.97, "r²SCAN": 0.74}, "0/−1, which are never the lowest together in HSE06": {"HSE06": 0.79, "HISS": 1.06, "TASK": 0.74, "r²SCAN": 0.51}}}, "agreement_of_the_functionals": {"spread_of_the_binding_energy_at_mid-gap": "0.33 eV, or 6% of HSE06's binding energy", "all_give_the_reaction_with_the_elements_one_sign": true}, "bare_at_mid-gap_in_HSE06": [{"charge": "+1", "net_spin_moment_mu_B": 0, "atoms": [{"atom": "In98", "bonds_angstrom": {"O110": 2.084, "O107": 2.119, "P90": 2.456, "In99": 2.872}, "bond_angles_degrees": [89.0, 91.9, 93.4, 100.6, 116.3, 150.6], "iao_charge": 0.68, "iao_charge_in_the_clean_stack": 0.81}, {"atom": "In84", "bonds_angstrom": {"P74": 2.483, "P75": 2.503, "P92": 2.515}, "bond_angles_degrees": [115.3, 118.7, 119.3], "iao_charge": 0.42, "iao_charge_in_the_clean_stack": 0.33}, {"atom": "In81", "bonds_angstrom": {"P94": 2.463, "P78": 2.516, "P73": 2.54}, "bond_angles_degrees": [111.4, 115.6, 129.1], "iao_charge": 0.43, "iao_charge_in_the_clean_stack": 0.33}, {"atom": "In99", "bonds_angstrom": {"O105": 2.105, "O111": 2.166, "O137": 2.17, "In98": 2.872}, "bond_angles_degrees": [84.2, 86.6, 88.1, 91.3, 107.0, 163.9], "iao_charge": 0.79, "iao_charge_in_the_clean_stack": 1.0}, {"atom": "P94", "bonds_angstrom": {"In81": 2.463, "In102": 2.532, "In86": 2.554}, "bond_angles_degrees": [90.2, 102.8, 108.9], "iao_charge": -0.38, "iao_charge_in_the_clean_stack": -0.35}, {"atom": "In97", "bonds_angstrom": {"O109": 2.042, "O107": 2.088, "O112": 2.181, "P91": 2.548}, "bond_angles_degrees": [82.7, 96.8, 106.8, 114.1, 116.5, 138.3], "iao_charge": 1.05, "iao_charge_in_the_clean_stack": 0.86}, {"atom": "P96", "bonds_angstrom": {"In104": 2.482, "In83": 2.517, "In88": 2.545}, "bond_angles_degrees": [95.1, 98.4, 102.0], "iao_charge": -0.34, "iao_charge_in_the_clean_stack": -0.31}, {"atom": "O184", "bonds_angstrom": {"Al202": 1.715, "Al143": 1.772, "Al207": 1.836}, "bond_angles_degrees": [89.7, 129.2, 134.8], "iao_charge": -0.92, "iao_charge_in_the_clean_stack": -0.9}], "distances_across_the_defect_angstrom": {"In98–In99": 2.87, "In84–In99": 3.87, "In98–In81": 4.51, "In98–In84": 4.6, "In81–In99": 4.89, "In84–In81": 5.16}, "new_bonds_angstrom": {"In97–O112": 2.18, "In98–In99": 2.87, "In99–O137": 2.17, "Al143–O184": 1.77}, "broken_bonds_angstrom": {"P94–In97": 3.56, "P96–In99": 4.15, "In99–O184": 3.58, "O112–Al143": 3.01}, "largest_move_of_a_host_atom_angstrom": {"within 5 Å": 1.57, "beyond": 1.12}, "localised_orbitals": [{"eV": 1.72, "spin": "both", "filling": 0.0, "share_on_the_near_atoms": 0.64, "largest_shares": {"In84": 0.28, "In98": 0.07, "In99": 0.07, "P75": 0.06}}, {"eV": 1.96, "spin": "both", "filling": 0.0, "share_on_the_near_atoms": 0.48, "largest_shares": {"In81": 0.2, "In84": 0.05, "P73": 0.04, "P78": 0.04}}, {"eV": 2.52, "spin": "both", "filling": 0.0, "share_on_the_near_atoms": 0.43, "largest_shares": {"In99": 0.11, "In98": 0.08, "In84": 0.06, "P90": 0.05}}], "included_correction_for_periodic_images_eV": 0.05}], "passivated_in_HSE06": [{"charge": "+1", "net_spin_moment_mu_B": 0, "atoms": [{"atom": "O263", "bonds_angstrom": {"In99": 2.051, "In98": 2.166, "In84": 2.218}, "bond_angles_degrees": [107.3, 113.6, 129.1], "iao_charge": -0.82}, {"atom": "P96", "bonds_angstrom": {"In104": 2.486, "In83": 2.531, "In88": 2.545}, "bond_angles_degrees": [96.8, 97.6, 101.8], "iao_charge": -0.34, "iao_charge_in_the_clean_stack": -0.31}, {"atom": "In99", "bonds_angstrom": {"O105": 2.004, "O263": 2.051, "O111": 2.059, "O137": 2.139}, "bond_angles_degrees": [88.8, 91.1, 104.0, 113.4, 120.4, 124.4], "iao_charge": 1.29, "iao_charge_in_the_clean_stack": 1.0}, {"atom": "O184", "bonds_angstrom": {"Al202": 1.713, "Al207": 1.818, "Al143": 2.015}, "bond_angles_degrees": [87.3, 126.3, 139.7], "iao_charge": -0.91, "iao_charge_in_the_clean_stack": -0.9}], "new_bonds_angstrom": {"In84–O263": 2.22, "In98–O263": 2.17, "In99–O137": 2.14, "In99–O263": 2.05, "Al143–O184": 2.02}, "broken_bonds_angstrom": {"P96–In99": 3.79, "In99–O184": 3.08}, "largest_move_of_a_host_atom_angstrom": {"within 5 Å": 1.2, "beyond": 0.39}, "included_correction_for_periodic_images_eV": 0.05, "near_atoms_angstrom": {"O263": [-0.07, -0.05, -0.04], "In99": [-0.76, 1.02, 1.57], "In98": [0.72, -1.92, 0.72], "In84": [0.68, 1.22, -1.7], "O137": [0.95, 1.19, 2.84], "O107": [-0.93, -2.64, 1.8], "O110": [2.0, -1.46, 2.27], "O111": [-1.66, -0.15, 3.0], "O105": [-0.92, 3.01, 1.46], "P92": [2.17, 2.8, -0.34], "Al248": [2.22, 0.0, 3.16], "P74": [2.06, -0.21, -3.27], "In81": [-2.71, -1.98, -1.99], "Al145": [-1.28, -1.86, 3.35], "P90": [2.26, -3.38, -0.48], "P75": [-0.89, 2.7, -3.13], "In85": [3.58, -1.66, -1.83], "P96": [-3.71, 2.64, -0.15], "Al202": [-1.97, 0.79, 4.49], "Al143": [-1.29, 3.87, 2.97], "O184": [-2.26, 2.36, 3.9], "In83": [-2.54, 4.18, -1.77], "In88": [-5.27, 1.35, -1.69], "Al207": [-3.29, 3.64, 4.69], "In104": [-5.38, 4.3, 0.68]}}, {"charge": "0", "net_spin_moment_mu_B": 1, "atoms": [{"atom": "O263", "bonds_angstrom": {"In99": 2.045, "In98": 2.148, "In84": 2.193}, "bond_angles_degrees": [109.1, 116.1, 130.1], "iao_charge": -0.81}, {"atom": "In81", "bonds_angstrom": {"P78": 2.584, "P94": 2.6, "P73": 2.603}, "bond_angles_degrees": [104.8, 109.5, 110.3], "iao_charge": 0.23, "iao_charge_in_the_clean_stack": 0.33}, {"atom": "P96", "bonds_angstrom": {"In104": 2.486, "In83": 2.535, "In88": 2.55}, "bond_angles_degrees": [96.6, 97.7, 101.9], "iao_charge": -0.34, "iao_charge_in_the_clean_stack": -0.31}, {"atom": "In99", "bonds_angstrom": {"O105": 2.004, "O263": 2.045, "O111": 2.064, "O137": 2.154}, "bond_angles_degrees": [87.7, 90.7, 100.3, 114.2, 118.9, 126.3], "iao_charge": 1.27, "iao_charge_in_the_clean_stack": 1.0}, {"atom": "O184", "bonds_angstrom": {"Al202": 1.706, "Al207": 1.805, "Al143": 2.106}, "bond_angles_degrees": [86.5, 126.8, 139.8], "iao_charge": -0.92, "iao_charge_in_the_clean_stack": -0.9}], "new_bonds_angstrom": {"In84–O263": 2.19, "In98–O263": 2.15, "In99–O137": 2.15, "In99–O263": 2.04, "Al143–O184": 2.11}, "broken_bonds_angstrom": {"P96–In99": 3.76, "In99–O184": 3.05}, "largest_move_of_a_host_atom_angstrom": {"within 5 Å": 1.16, "beyond": 0.37}, "hirshfeld_spins": {"In81": 0.37, "P94": 0.07, "P73": 0.07, "P78": 0.06}, "hyperfine_couplings_MHz": [{"atom": "In81", "isotope": "In-115", "isotropic": 3132.9, "principal_values": [3026.9, 3029.0, 3342.7]}, {"atom": "P73", "isotope": "P-31", "isotropic": 177.4, "principal_values": [155.7, 158.1, 218.6]}, {"atom": "P94", "isotope": "P-31", "isotropic": 133.7, "principal_values": [107.1, 108.7, 185.4]}, {"atom": "P78", "isotope": "P-31", "isotropic": 140.4, "principal_values": [120.8, 123.2, 177.2]}], "localised_orbitals": [{"eV": 0.86, "spin": "up", "filling": 1.0, "share_on_the_near_atoms": 0.53, "largest_shares": {"In81": 0.31, "O263": 0.09, "P94": 0.08, "P73": 0.08}}, {"eV": 1.71, "spin": "down", "filling": 0.0, "share_on_the_near_atoms": 0.54, "largest_shares": {"In81": 0.19, "O263": 0.09, "In99": 0.05, "P73": 0.05}}], "included_correction_for_periodic_images_eV": -0.01}, {"charge": "−1", "net_spin_moment_mu_B": 0, "atoms": [{"atom": "O263", "bonds_angstrom": {"In84": 2.102, "In81": 2.14, "In99": 2.283}, "bond_angles_degrees": [101.4, 126.7, 128.6], "iao_charge": -0.83}, {"atom": "P94", "bonds_angstrom": {"In102": 2.518, "In86": 2.549, "In81": 2.578}, "bond_angles_degrees": [99.4, 106.2, 107.5], "iao_charge": -0.42, "iao_charge_in_the_clean_stack": -0.35}, {"atom": "In97", "bonds_angstrom": {"O109": 2.06, "O107": 2.06, "O112": 2.191, "P91": 2.529}, "bond_angles_degrees": [83.2, 96.9, 104.7, 112.1, 118.6, 138.0], "iao_charge": 1.03, "iao_charge_in_the_clean_stack": 0.86}, {"atom": "P96", "bonds_angstrom": {"In104": 2.467, "In83": 2.517, "In88": 2.545}, "bond_angles_degrees": [95.9, 97.2, 101.3], "iao_charge": -0.33, "iao_charge_in_the_clean_stack": -0.31}, {"atom": "In99", "bonds_angstrom": {"O105": 2.126, "O111": 2.218, "O263": 2.283, "O137": 2.32, "In98": 2.766}, "iao_charge": 0.94, "iao_charge_in_the_clean_stack": 1.0}, {"atom": "O184", "bonds_angstrom": {"Al202": 1.711, "Al143": 1.775, "Al207": 1.828}, "bond_angles_degrees": [90.3, 127.5, 137.0], "iao_charge": -0.92, "iao_charge_in_the_clean_stack": -0.9}, {"atom": "O112", "bonds_angstrom": {"Al180": 1.782, "In100": 2.112, "In97": 2.191}, "bond_angles_degrees": [103.9, 120.7, 130.4], "iao_charge": -0.87, "iao_charge_in_the_clean_stack": -0.88}, {"atom": "Al143", "bonds_angstrom": {"O105": 1.73, "O162": 1.743, "O184": 1.775, "O238": 1.831}, "bond_angles_degrees": [87.1, 92.9, 104.7, 117.7, 121.5, 126.5], "iao_charge": 1.32, "iao_charge_in_the_clean_stack": 1.32}], "new_bonds_angstrom": {"In81–O263": 2.14, "In84–O263": 2.1, "In97–O112": 2.19, "In98–In99": 2.77, "In99–O137": 2.32, "In99–O263": 2.28, "Al143–O184": 1.78}, "broken_bonds_angstrom": {"P94–In97": 3.61, "P96–In99": 4.15, "In99–O184": 3.69, "O112–Al143": 3.01}, "largest_move_of_a_host_atom_angstrom": {"within 5 Å": 1.6, "beyond": 1.12}, "included_correction_for_periodic_images_eV": 0.05}], "higher_forms_with_the_passivant": {"charge +1": {"HSE06": [{"eV_higher": 0.17, "net_spin_moment_mu_B": 0, "new_bonds_angstrom": {"In81–O263": 2.21, "In84–O263": 2.17, "In98–O263": 2.17}}], "r²SCAN": [{"eV_higher": 0.12, "net_spin_moment_mu_B": 0, "new_bonds_angstrom": {"In81–O263": 2.21, "In84–O263": 2.17, "In98–O263": 2.17}}]}, "charge 0": {"HSE06": [{"eV_higher": 0.23, "net_spin_moment_mu_B": 1, "new_bonds_angstrom": {"In81–O263": 2.15, "In84–O263": 2.15, "In98–O113": 2.16, "In99–O137": 2.26, "In99–O263": 2.18, "Al143–O184": 1.8}, "broken_bonds_angstrom": {"P96–In99": 3.82, "In99–O184": 3.54, "In101–O113": 2.76, "O112–Al143": 2.97}}], "r²SCAN": [{"eV_higher": 0.22, "net_spin_moment_mu_B": 1, "new_bonds_angstrom": {"In81–O263": 2.21, "In84–O263": 2.17, "In98–O263": 2.17}}, {"eV_higher": 0.27, "net_spin_moment_mu_B": 1, "new_bonds_angstrom": {"In81–O263": 2.16, "In84–O263": 2.16, "In98–O113": 2.22, "In99–O137": 2.26, "In99–O263": 2.17, "Al143–O184": 1.81}, "broken_bonds_angstrom": {"P96–In99": 3.79, "In99–O184": 3.53, "In101–O113": 2.59, "O112–Al143": 2.89}}]}, "charge −1": {"r²SCAN": [{"eV_higher": 0.35, "net_spin_moment_mu_B": 0, "new_bonds_angstrom": {"In81–O263": 2.13, "In84–In99": 2.92, "In97–O112": 2.23, "In98–O263": 2.09, "In99–O137": 2.31, "In99–O263": 2.24, "Al143–O184": 1.79}, "broken_bonds_angstrom": {"P94–In97": 3.23, "P96–In99": 3.69, "In99–O184": 3.62, "O112–Al143": 2.89}}, {"eV_higher": 0.57, "net_spin_moment_mu_B": 0, "new_bonds_angstrom": {"In84–O263": 2.15, "In98–O263": 2.12, "In99–O137": 2.2, "In99–O263": 2.05, "Al143–O184": 2.11}, "broken_bonds_angstrom": {"P96–In99": 3.68, "In99–O184": 3.12}}]}}, "run_times": ["r²SCAN relaxation in our DFT code (262 atoms): 101 s on 16 vCPUs (AMD EPYC).", "search of the defect's forms with the learned potential PET-MAD, 4 runs (261 to 262 atoms): 405 to 622 s each on 16 vCPUs (AMD EPYC).", "r²SCAN single point with a search for lower states in our DFT code (262 atoms): 168 s on 16 vCPUs (AMD EPYC).", "r²SCAN rough single points on the proposed forms in our DFT code, 11 runs (261 to 262 atoms): 135 to 218 s each on 16 vCPUs (AMD EPYC, AMD EPYC 9755, Intel Xeon, Intel Xeon 6975P-C).", "r²SCAN relaxation in our DFT code, 76 runs (261 to 262 atoms): 13 to 84 s each on one H100.", "relaxations with a learned potential, and not DFT, 19 runs (261 to 262 atoms): 7 to 22 s each on one shared H100.", "r²SCAN single point with a search for lower states in our DFT code, 10 runs (261 to 262 atoms): 14 to 18 s each on one H100.", "HSE06 relaxation in our DFT code (262 atoms): 233 s on 32 vCPUs (AMD EPYC).", "HSE06 single point with a search for lower states in our DFT code (262 atoms): 54 s on one H200.", "HSE06 relaxation in our DFT code, 18 runs (261 to 262 atoms): 20 to 72 s each on one H100.", "HSE06 single point with a search for lower states in our DFT code, 8 runs (261 to 262 atoms): 45 to 56 s each on one H100.", "HISS single point with a search for lower states in our DFT code, 8 runs (261 to 262 atoms): 62 to 83 s each on one H100.", "HISS single point with a search for lower states in our DFT code (262 atoms): 61 s on one H200.", "TASK single point with a search for lower states in our DFT code, 8 runs (261 to 262 atoms): 14 to 19 s each on one H100.", "TASK single point with a search for lower states in our DFT code (262 atoms): 163 s on 16 vCPUs (AMD EPYC)."]}